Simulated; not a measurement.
{"formula": "GaSi23", "space_group": "Pm-3n", "property": "lattice thermal conductivity", "of": {"temperature_K": 300}, "method": {"name": "the phonons' Boltzmann equation with three-phonon, four-phonon and isotope scattering but none by electrons, and wave-like tunnelling between branches, on forces from r²SCAN", "program": "The DFT code, phono3py 4.13 and FourPhonon 1.3, with our own scripts for the force constants", "known_error": "In our test on six metals, against the lattice's part in published calculations that have the electrons' scattering, three came within 15% and three were about 2 to 4 times too high, and four carbides and nitrides that we checked for their high values were 4 to 9 times too high."}, "notes": ["The conductivity is a mean over directions, for the perfect lattice as it is at 0 K, whether or not that survives to this temperature.", "The force constants were fitted to the forces in 24 randomly displaced supercells, without the long-range forces of Born charges, which need a gap.", "In r²SCAN the crystal has no gap, or one of under 0.1 eV. Heat that electrons carry, which is most of a good metal's, is left out, and so is their scattering of phonons. In our test, InAs, InSb and black phosphorus, whose calculated gaps are under 0.1 eV, came within 13% of their measured conductivities. Cu, TiC and θ-TaN came within 15% of the lattice's part in published calculations that have that scattering, but W was 4 times as high. Al was about 2 to 3.5 times as high as published even without it. TiN, HfN, TaC and NbC, which were checked for their high values, were 4 to 9 times as high as published lattice parts.", "The strongest bonds set the cubic forces' share, which says little of a loosely held atom.", "The carriers' medians are weighted by the heat that each mode carries, and that of the free path needn't be the product of the other two. These medians follow whichever modes still carry the heat, so more scattering can raise them.", "Branches are counted from the lowest at each wavevector.", "The phonons' mesh has 125 wavevectors, and a listed mode's share of the heat is that of all its equivalent wavevectors together. The modes nearest Γ also stand for the longer waves that the mesh misses, so their shares, and those of the lowest frequencies, depend on the mesh. The four-phonon rates are sampled at random, so the lifetime and share of a mode that is scattered mostly that way can be far off.", "Tunnelling between branches is in the conductivity, and is left out of the shares of the heat and of the medians.", "The heat capacity and the diffusivity too are the vibrations' alone.", "The supercells' electrons are smeared by 0.2 eV, which weakens any anomaly that comes from the Fermi surface.", "Wavevectors q are in the reciprocal axes of the conventional cell."], "caution": "Some of these results are doubtful; see the notes after them.", "values": {"conductivity_W_per_m_K": 4.6, "isotopically_pure_conductivity_W_per_m_K": 4.6, "conductivity_in_100_nm_grains_W_per_m_K": 3.4, "frequency_below_which_heat_is_carried_in_100_nm_grains_cm-1": {"50%": 117, "90%": 245}, "percent_of_heat_by_the_lowest_three_branches_in_100_nm_grains": 1, "lattice_thermal_diffusivity_mm2_per_s": 3.0, "isochoric_heat_capacity_MJ_per_m3_K": 1.54, "heat_carriers": {"median_free_path_nm": 43, "median_speed_km_per_s": 4.0, "median_lifetime_ps": 9.5, "percent_of_heat_capacity_that_carries_half_the_heat": 1.4}, "frequency_below_which_heat_is_carried_cm-1": {"50%": 94, "90%": 240}, "percent_of_heat_by_frequency_cm-1": {"0 to 100": 55, "100 to 150": 14, "150 to 200": 3, "200 to 250": 21, "250 to 300": 4, "over 300": 3}, "percent_of_heat_by_branch": {"1": 0, "2": 0, "3": 0, "4": 0, "5": 0, "6": 0, "7 to 144": 99}, "modes_that_carry_the_most_heat": [{"branch": 8, "at": "q = (2/5, 1/5, 1/5)", "equivalent_wavevectors": 24, "frequency_cm-1": 76, "speed_km_per_s": 4.1, "lifetime_ps": 26, "percent_of_heat": 8.9}, {"branch": 8, "at": "q = (2/5, 1/5, 0)", "equivalent_wavevectors": 24, "frequency_cm-1": 71, "speed_km_per_s": 4.1, "lifetime_ps": 20, "percent_of_heat": 7.4}, {"branch": 56, "at": "q = (2/5, 2/5, 1/5)", "equivalent_wavevectors": 24, "frequency_cm-1": 217, "speed_km_per_s": 5.5, "lifetime_ps": 9.5, "percent_of_heat": 5.4}, {"branch": 10, "at": "q = (2/5, 1/5, 0)", "equivalent_wavevectors": 24, "frequency_cm-1": 94, "speed_km_per_s": 3.3, "lifetime_ps": 19, "percent_of_heat": 4.2}, {"branch": 9, "at": "q = (1/5, 0, 0)", "equivalent_wavevectors": 6, "frequency_cm-1": 55, "speed_km_per_s": 7.9, "lifetime_ps": 8.0, "percent_of_heat": 4.0}, {"branch": 7, "at": "q = (2/5, 1/5, 0)", "equivalent_wavevectors": 24, "frequency_cm-1": 69, "speed_km_per_s": 4.1, "lifetime_ps": 10, "percent_of_heat": 3.8}, {"branch": 8, "at": "q = (2/5, 2/5, 1/5)", "equivalent_wavevectors": 24, "frequency_cm-1": 90, "speed_km_per_s": 3.6, "lifetime_ps": 14, "percent_of_heat": 3.6}, {"branch": 10, "at": "q = (2/5, 1/5, 1/5)", "equivalent_wavevectors": 24, "frequency_cm-1": 98, "speed_km_per_s": 3.3, "lifetime_ps": 16, "percent_of_heat": 3.4}], "heat_capacity_weighted_anharmonic_linewidth_percent_of_frequency": 5.3, "that_linewidth_without_four_phonon_scattering_percent": 1.6, "cubic_forces_at_classical_thermal_displacements_percent_of_harmonic": 17, "four_phonon_percent_of_heat_carrying_phonons_scattering": 25, "tunnelling_percent_of_conductivity": 11}, "structure": {"cell": {"a": 10.19}, "sites": [["Ga", "2a", 0, 0, 0], ["Si", "6c", 0.25, 0, 0.5], ["Si", "16i", 0.1833, 0.1833, 0.1833], ["Si", "24k", 0, 0.3081, 0.1171]], "relaxed_in": "r²SCAN", "starting_structure": "a calculated one from the Alexandria database"}, "ground_state": {"method": "r²SCAN", "program": "dft", "energy_above_hull_meV_per_atom": 132, "magnetic_order": "none"}, "notes_on_the_results": {"notes": ["The conductivity would be 92% higher without four-phonon scattering, and 8% higher in the relaxation-time approximation. The rise without four-phonon scattering is more than those collisions' share suggests, partly since it rests on modes with little other scattering, which are sampled coarsely.", "Our own correction for the longest sound waves, which phono3py's mesh samples poorly, gives 5% of the conductivity.", "The grains' walls are taken to scatter every phonon. The conductivity in grains includes 0.53 W/(m K) of tunnelling, which was calculated again with the walls' scattering added to the modes' widths.", "Tunnelling isn't calculated again for the mean values without four-phonon scattering and with one isotope of each element, but is held at 0.52 W/(m K).", "By the fitted force constants, the lowest optical mode at Γ is 21 cm⁻¹, with 100% of its kinetic energy on Ga; and the lowest mode of the waves that double the cell, at M, is 6 cm⁻¹, with 100% of its kinetic energy on Ga. Under 40 cm⁻¹ the fit can be off by tens of cm⁻¹, and can hide a weak instability. A mode can be low because its atoms are heavy, so these shares needn't show which atom is held most loosely.", "At 300 K its phonons are strongly damped. Heat then also shifts their frequencies, which is left out, and can change the value by a third or more.", "In its harmonic spectrum, by frozen waves, a mode at Γ or on the zone's boundary is too soft, beside the calculation's noise, to be sure of its frequency or that it's real.", "The remaining notes are on the crystal's structure and ground state.", "The ground state's Fermi level lies about 0.3 eV above a gap of about 0.9 eV, with 2 electrons between them for every 48 atoms."]}, "run_times": {"this_property": ["Drawing of randomly displaced supercells: 3 s on 4 vCPUs (AMD EPYC).", "r²SCAN single point, 28 runs: from 34 s (192 atoms, 4 k-points) to 3.6 min (240 atoms, 12 k-points) on 16 vCPUs (AMD EPYC), summing to 56 min.", "phono3py and FourPhonon, phonon Boltzmann transport with three-phonon scattering and randomly sampled four-phonon processes, after a fit of force constants to given forces (48 atoms, 125 three-phonon q-points): 3.1 min on 16 vCPUs (AMD EPYC).", "Together these used 16 vCPU-hours."]}}